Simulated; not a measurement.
{"formula": "C15H16ClNO2S", "space_group": "P-1", "property": "effective masses", "method": {"name": "r²SCAN+rVV10 without spin–orbit coupling or phonons, as the bare bands' conductivity masses, averaged over each edge's carriers at 300 K", "program": "The DFT code and BoltzTraP2 26.3.1"}, "notes": ["A carrier's mass is the harmonic mean over directions.", "The distance to the next band is the least at one k-point, among the states within 0.1 eV of the edge.", "A density-of-states mass gives the effective density of states at 300 K, and can lie under the conductivity mass where a band isn't parabolic.", "Values are capped at 50 mₑ. A heavier mass is only rough, and the interpolation's noise can make it far too light.", "Coordinates of k are in the reciprocal axes of the conventional cell.", "The remaining notes are on the crystal's structure and ground state.", "In a crystal of molecules, the gap in r²SCAN+rVV10 was typically 35 to 45% narrower than by G₀W₀ in our tests."], "values": {"electron_mass_mₑ": 3.7, "electron_masses_by_direction_mₑ": {"at 28° from [10−1]": 2.5, "at 18° from [111]": 3.8, "at 8° from b": 6.3}, "electron_density_of_states_mass_mₑ": 3.0, "effective_density_of_conduction_states_at_300_K_per_cm3": 1.3e+20, "conduction_bottom_at": "zone-boundary point k = (−0.5, 0.5, 0.5)", "distance_to_the_next_conduction_band_eV": 0.04, "hole_mass_mₑ": 29, "hole_masses_by_direction_mₑ": {"at 6° from b": 15, "at 18° from [10−1]": 35, "at 9° from [101]": "over 50"}, "hole_density_of_states_mass_mₑ": 13, "effective_density_of_valence_states_at_300_K_per_cm3": 1.2e+21, "valence_top_at": "near k = (−0.3, 0.4, 0.35)", "distance_to_the_next_valence_band_eV": 0.0}, "structure": {"cell": {"a": 8.086, "b": 8.218, "c": 10.811, "alpha": 90, "beta": 94.96, "gamma": 110.33}, "sites": [["C", "2i", 0.0106, 0.3809, 0.2908], ["C", "2i", 0.0811, 0.3441, 0.6213], ["C", "2i", 0.1112, 0.7905, 0.0695], ["C", "2i", 0.0969, 0.6682, 0.382], ["C", "2i", 0.1344, 0.2061, 0.5645], ["C", "2i", 0.1648, 0.6295, 0.719], ["C", "2i", 0.1447, 0.5293, 0.3422], ["C", "2i", 0.2104, 0.4941, 0.6741], ["C", "2i", 0.3027, 0.8202, 0.1066], ["C", "2i", 0.332, 0.1303, 0.8413], ["C", "2i", 0.3321, 0.5321, 0.3552], ["C", "2i", 0.3928, 0.7545, 0.027], ["C", "2i", 0.4009, 0.9098, 0.2152], ["C", "2i", 0.4204, 0.0682, 0.7593], ["C", "2i", 0.4287, 0.2199, 0.948], ["H", "2i", 0.0262, 0.7266, 0.1412], ["H", "2i", 0.0741, 0.1754, 0.4692], ["H", "2i", 0.0459, 0.2724, 0.2601], ["H", "2i", 0.0679, 0.7097, -0.0154], ["H", "2i", 0.0907, 0.9134, 0.0527], ["H", "2i", 0.091, 0.0852, 0.6138], ["H", "2i", 0.2678, 0.7457, 0.7581], ["H", "2i", 0.1928, 0.1119, 0.822], ["H", "2i", 0.2776, 0.2499, 0.563], ["H", "2i", 0.3486, 0.5061, 0.6777], ["H", "2i", 0.3213, 0.6807, 0.9442], ["H", "2i", 0.3346, 0.8169, 0.485], ["H", "2i", 0.3324, 0.3995, 0.3582], ["H", "2i", 0.3501, 0.0031, 0.6732], ["H", "2i", 0.4037, 0.5932, 0.2765], ["H", "2i", 0.4074, 0.6022, 0.4395], ["O", "2i", 0.154, 0.0237, 0.2755], ["O", "2i", 0.4429, 0.122, 0.4041], ["N", "2i", 0.2304, 0.8277, 0.4294], ["S", "2i", 0.3035, 0.9866, 0.3323], ["Cl", "2i", 0.3269, 0.3031, 0.0533]], "relaxed_in": "r²SCAN+rVV10", "starting_structure": "a measured one from the Crystallography Open Database"}, "ground_state": {"method": "r²SCAN+rVV10", "program": "dft", "energy_above_hull_meV_per_atom": 207, "magnetic_order": "none"}, "notes_on_the_results": {"notes": ["The valence band comes within 0.02 eV of its top at the zone-boundary point k = (−0.5, 0.5, 0.5) too.", "Holes, whose edge lies at a point near k = (−0.3, 0.4, 0.35): 14.6 mₑ at 6° from b, 35.0 at 18° from [10−1] and 160 at 9° from [101], with a harmonic mean of 29.0. Their band comes within 0.02 eV of that edge at the zone-boundary point k = (−0.5, 0.5, 0.5), where the gap counts as direct. Their density-of-states mass, with all bands and valleys, is 13.2 mₑ. At the edge's own wavevector, the next band lies 0.13 eV lower. Among the states within 0.1 eV of the edge, that vertical distance falls to zero.", "The remaining notes are on the crystal's structure and ground state.", "Its volume ends 8% smaller than in the measured structure from which it began. The calculation leaves out thermal and zero-point expansion."], "on_the_method": {"known_error": "We have no test on crystals of molecules or on bands as narrow as its electrons' and holes', whose masses depend strongly on the functional, and whose real carriers often hop as small polarons."}}, "run_times": {"this_property": ["r²SCAN+rVV10 single point with band energies, 5 runs (72 atoms, 18 k-points): from 8 s (bands at 1 k-point) to 1.8 min (bands at 320 k-points) on 16 vCPUs, summing to 4.1 min.", "BoltzTraP2, band interpolation and Boltzmann transport (72 atoms, 6 bands, 296 irreducible k-points): 3 s on 4 vCPUs (AMD EPYC).", "Together these used 66 vCPU-minutes."]}}